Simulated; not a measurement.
{"formula": "ZrSn", "space_group": "Pnma", "property": "optical response and colour of a metal", "method": {"name": "r²SCAN", "program": "dft", "known_error": "In our tests on 21 metals, its reflectance near 633 nm missed the measured one by 4 percentage points in the median, but by 19 to 28 in copper, TiN and AuAl₂, and in an earlier test by 38 in VN."}, "notes": ["The spectrum is that of independent particles, without local fields or spin–orbit coupling. The free electrons' damping isn't calculated, but taken as 0.1 eV. The transitions between bands are smeared by 0.1 eV, and their lifetimes, which would smooth peaks and dips, are left out.", "A reflectance is a flat surface's at normal incidence, and the colour is that of its mirror reflection in daylight. They and ε are means over polarisations. The film is free-standing and has that mean ε, and the sunlight is AM1.5G. The sphere is far smaller than the wavelength, and a value for a range is a mean over photon energy.", "The lowest plasmon is taken as the first energy at which ε₁ rises through zero with an ε₂ under 2, or under 5 if that zero is sharp. The strongest peak of energy loss can lie far higher. Over 8 eV ε₁ often grazes zero, so the plasmon can be many eV wide, and another zero could have counted. Its energy hasn't been tested against measurement."], "structure": {"cell": {"a": 7.45, "b": 4.302, "c": 5.74}, "sites": [["Zr", "4c", 0.1813, 0.25, 0.1409], ["Sn", "4c", 0.0485, 0.25, 0.6664]], "relaxed_in": "r²SCAN", "starting_structure": "a calculated one from the Alexandria database"}, "values": {"unscreened_plasma_energy_of_free_electrons_eV": 2.13, "least_unscreened_plasma_energy_over_polarisations_eV": 2.04, "polarisation_of_plasmon_and_onset": "none, as they are those of the mean ε", "lowest_plasmon_eV": 15.74, "interband_onset_eV": null, "reflectance_percent": {"450 nm": 42, "550 nm": 48, "633 nm": 48, "650 nm": 49}, "permittivity_at_633_nm": {"ε1": 3.7, "ε2": 17}, "interband_ε2": {"0.5 eV": 67, "0.75 eV": 46, "1 eV": 33, "1.25 eV": 27, "1.5 eV": 22, "2 eV": 17, "3 eV": 13, "5 eV": 14}, "colour_CIELAB": {"L*": 75, "a*": -1, "b*": 5, "C*": 5}, "sunlight_absorbed_by_an_opaque_piece_percent": 47, "daylight_through_a_10_nm_film_percent": 27, "width_of_hyperbolic_range_eV": 0.0, "absorption_of_a_small_sphere_in_water_um2_per_um3": {"400 to 700 nm": 15, "700 to 1350 nm": 5.7}, "mean_interband_ε2_from_800_to_2500_nm": 37}, "ground_state": {"method": "r²SCAN", "program": "dft", "energy_above_hull_meV_per_atom": 88, "magnetic_order": "none"}, "notes_on_the_results": {"notes": ["The free electrons' plasma energy is 2.13 eV (2.0 along a, 2.2 along b and 2.2 along c). The mean ε₁ first rises through zero at 0.20 eV, but with an ε₂ of 144 that is too damped to count as a plasmon. The lowest zero that is sharp, or has little loss, is the plasmon at 15.74 eV.", "The mean ε₂ of the transitions between bands is already over 1 at 0.3 eV, the lowest energy that is looked at, so no onset is given. A clear window, in which it stays under 1 just above the plasmon, is looked for only where the plasmon lies under 5 eV.", "The absorption of a small sphere of it in water has no strong, clear peak between 0.5 and 5 eV, but rises to 36 μm² per μm³ by 5 eV. The sphere's plasmon needs ε₁ near −3.5 and a small ε₂.", "From 0.54 eV to 1.18 eV, ε₁ is negative for one polarisation and positive for another, and that is the widest of several such stretches. But to count as hyperbolic it has to be larger in size than ε₂ in both, and no such range is 0.05 eV wide. Within that stretch it comes nearest at 0.66 eV, where ε is 5.4 + 53i along a, −5.7 + 57i along b and 2.4 + 60i along c."]}, "run_times": {"this_property": ["r²SCAN single point with independent-particle optics (8 atoms, 300 k-points, 75-point k-mesh for the optics, 125 bands, k·p interpolation between the k-points): 87 s on 4 vCPUs (Intel Xeon)."]}}